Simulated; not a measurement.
{"formula": "Yb4OCl6", "space_group": "P6_3mc", "property": "band gap", "method": {"name": "HSE06, without phonons or spin–orbit coupling, but for the values that name the coupling", "program": "dft", "known_error": "In our tests on two compounds of divalent ytterbium, HSE06's gap without spin–orbit coupling was 0.3 and 0.85 eV narrower than the measured one."}, "notes": ["The change that spin–orbit coupling makes to the gap is from HSE06 made self-consistent with it.", "HSE06's band edges weren't searched for again with the coupling, so its gap with that may really be narrower.", "HSE06 puts ytterbium's filled 4f levels too high, so a gap that starts from them is too narrow, and far too narrow with the coupling.", "The remaining notes are on the crystal's structure and ground state.", "r²SCAN binds trivalent Yb too weakly, by about 0.6 eV for each Yb atom beyond its usual error, and divalent YbCl₂ by 0.4, in our tests against measurement.", "r²SCAN puts ytterbium's filled 4f states too high, so the real gap may be much wider than r²SCAN's."], "caution": "The crystal's structure or ground state is in some doubt; see the notes after the results.", "structure": {"cell": {"a": 9.051, "c": 6.819}, "sites": [["Yb", "2b", "1/3", "2/3", 0], ["Yb", "6c", 0.1976, 0.8024, 0.4334], ["O", "2b", "1/3", "2/3", 0.3256], ["Cl", "6c", 0.1384, 0.8616, 0.0464], ["Cl", "6c", 0.4643, 0.5357, 0.7213]], "relaxed_in": "r²SCAN", "starting_structure": "a calculated one from the Materials Project"}, "values": {"band_gap_eV": 3.02, "gap_type": "indirect, but nearly direct", "valence_top_at": "K", "conduction_bottom_at": "Γ", "least_direct_gap_eV": 3.04, "least_direct_gap_at": "Γ", "band_gap_with_spin_orbit_eV": 2.41, "gap_type_with_spin_orbit": "direct, or nearly so", "least_direct_gap_with_spin_orbit_eV": 2.41}, "ground_state": {"method": "r²SCAN", "program": "dft", "energy_above_hull_meV_per_atom": 0, "band_gap_eV": 0.95, "band_gap_with_spin_orbit_eV": 0.46, "magnetic_order": "none"}, "notes_on_the_results": {"notes": ["The remaining notes are on the crystal's structure and ground state.", "The ground state's band edges weren't searched for again with spin–orbit coupling, so its gap with that may be too wide."]}, "run_times": {"this_property": ["HSE06 single point with band energies, 2 runs (22 atoms): 1.7 min (12 k-points, bands at 1 k-point) and 5.2 min (36 k-points, bands at 2 k-points) on 16 vCPUs (AMD EPYC).", "HSE06+SOC single point with band energies (22 atoms, 12 k-points, bands at 1 k-point): 21 min on 8 vCPUs (AMD EPYC).", "Together these used 4.6 vCPU-hours."]}}